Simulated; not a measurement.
{"film": "amorphous Ga–Zn oxide (Ga:Zn = 1:1)", "defect": "one N in place of an O", "series": "N atoms in place of O in amorphous Ga–Zn oxide (Ga:Zn = 1:1), from site to site", "method": "Plane-wave PAW DFT in our DFT code, at the one k-point (¼, ¼, ¼) and at the film's own fixed lattice. r²SCAN found the structures, with the middle of a smooth cutoff at 330 eV in the searches and then at 540 eV. HSE06, DD-PBE0 and HISS are single points at those structures, at 510 eV. DD-PBE0 has 1/ε∞ = 0.306 of exact exchange, by the film's calculated ε∞, and HISS is a double range-separated hybrid. An even number of electrons was relaxed without spin, and then tested for a lower magnetic state in r²SCAN, but not in the hybrids. \"HSE06, relaxed\" is no single point, but has each structure converged again in HSE06. At each charge DFT relaxed starting structures about the site. Where a first round of those gave a form of the wanted sort, with an even number of electrons, a learned potential proposed more. The lowest form of that sort was taken, which needn't be the lowest in the cell. Where hops were searched, it then settled, step by step, into any lower minimum that it reaches with its charge kept, either over less than 0.2 eV or, if that minimum is no hop away, by a way no higher than its lowest hop. The film wasn't annealed about it. At −1 it's the ion N³⁻ at the chosen O's site, or within 2.5 Å of it. At 0 that N has one hole, and at +1 it's bonded to a neighbouring O, wherever the two then lie. A lone N with two holes, or one that is bonded to several O, wasn't searched. A single hole counts as trapped if two atoms have at least 0.45 of its spin in r²SCAN, by Hirshfeld's moments. r²SCAN tends to spread a hole, and to distort the film too little about it. It may find none where a hybrid would, and the hybrids' single points may bind one too weakly. That, or a missed form, would make the correlation energy U too low. A formation energy has the Fermi level at the same method's conduction edge, counts N from ½N₂ and O from ½O₂ at rest, and has Kumagai and Oba's correction for a charge's images. A level (q/q′) is the Fermi level at which those charges' lowest forms tie. Unless they say otherwise, levels are counted from the same method's conduction edge in the perfect cell, with its atoms at rest, so a positive one is in the band. The valence edge is that cell's highest filled level, and a level under it means that the holes would rather be in the band. Two charges' forms may lie at different places, and what is calculated from both then includes the energy of that move. The edges are from a 2×2×2 mesh through Γ. Electrons that spread over more than a quarter of the atoms are the band's, and give no value. Atoms' charges and spins, lengths and harmonic wavenumbers are r²SCAN's, the last with all but the defect's own atoms held. A free energy adds the ideal gases, those atoms' modes and an O₂'s spin states, less the chosen O's three modes for each O of the film that those atoms include or replace, and no other change in the film's vibrations or edges. To see whether the glass itself had relaxed, each of r²SCAN's forms was undone and relaxed, which can miss a gain. A form one hop away wasn't, and may include one. It's the end of a hop that was recorded, and others may end lower. In, Ga and Zn count as bonded to O, F or N within 2.65, 2.35 and 2.5 Å, and to Cl within 0.35 more. Two anions are bonded within 2.1 Å, or 2.3 with Cl. A metal's count of O leaves out an added O₂. Its bond to O is broken or made if it passes that length by 0.15 Å on both sides. Coordinates are in Å from the middle of the defect's anions, or from the O that has most of a lone hole, as are a form's distances to the chosen site and to other forms. The film's change leaves out any atom that is added or taken out, with its bonds.", "film's_making": "The film is modelled by 8 cubic, periodic and stoichiometric cells of 162 atoms, with no surface and no hydrogen of their own. A learned potential cooled each from a melt, at 10 K/ps from 1,900 to 700 K, at no pressure. r²SCAN relaxed the cells to zero pressure, though a cube keeps a shear stress of about 1 GPa, and aged them: it put a vacancy (neutral, and +2) or a proton at each O, or a hydride beside each metal atom, relaxed, undid that and relaxed again, and kept any form that was over 0.04 eV lower with no O–O or metal–metal bond. A wider search can still find lower ones. A sputtered or ALD film isn't made so, and its structure may differ.", "known_errors": "At 30 sites of ten such defects in three compositions, r²SCAN's search was repeated with up to twice the starts and other random shakes. Of their 55 forms, 51 kept their energy within 0.05 eV. The other four differed by 0.3 to 0.5 eV (20 to 35% of r²SCAN's mean gap), two each way, so a search can miss a lower form. In cells four times as large, relaxed again in r²SCAN at the lower cutoff and with no new search, 55 formation energies moved by 0.13 eV, and 39 levels by 0.12 (root mean squares; both about 9% of that gap). Those of charged added O, of two holes and of two trapped electrons moved by up to 0.5. At the same structures, 16 r²SCAN levels differed in VASP by 0.04 eV, and 47 formation energies by 0.08 (root mean squares; 3 and 6% of that gap). From each method's conduction edge, 27 two-electron levels of added O, and of N, F or Cl in an O's place, lay on average 0.60 eV higher in r²SCAN than in the RPA with G₀W₀'s edge, and 0.42 higher in HSE06 (20 and 14% of G₀W₀'s gap). DD-PBE0's and HISS's differed from the RPA's by 2 and 4% of it (root mean squares).", "lab_check": "No energy or level of this defect in an amorphous film was compared with a measurement, so those and their trends with composition are unchecked. In crystals, the enthalpies of making Zn₃N₂, GaN and InN from their metals' oxides and N₂, with O₂ given off, were compared with measured ones, at 298 K and with r²SCAN's harmonic modes. HSE06's were 8% too low (0.39 eV for each N; a root mean square), which misses our bar of 0.2 eV, DD-PBE0's 8%, r²SCAN's 6% and HISS's 3%. HSE06's changes between metals were off by 22% of the measured changes, within our bar of 50%. In crystalline ZnO, the (0/−1) level's depth under the conduction edge was compared with a measured optical threshold. HSE06's was 45% too shallow (0.95 eV), which misses our bar of 0.3 eV, r²SCAN's 72%, DD-PBE0's 30% and HISS's 27%, though a threshold can overstate a level's depth. There HSE06 puts most of the neutral form's hole on N, as is observed. The level's change between oxides is unchecked. HSE06's gap of amorphous InGaZnO₄ is 21% under measured ones, and DD-PBE0's and HISS's are 8 to 9% over.", "cell": {"atoms": "Ga36 Zn36 O90", "side_Å": 12.65, "film's_density_g/cm³": 5.17}, "site": "cell 8, site 98 (GaZn3), an O that was chosen at random, apart from its cell's others", "that_O_in_the_perfect_film": {"its_metals_(and_how_many_O_each_has)": "Ga at 1.91 Å (5 O), Zn at 1.98 Å (4 O), Zn at 2.00 Å (5 O), Zn at 2.02 Å (4 O)", "Bader_charge_e": -1.3, "electron's_potential_energy_over_the_mean_at_O_eV": 0.37, "atoms_within_3.5_Å_of_it_xyz": "O 0.00 0.00 0.00; Ga -0.86 -1.00 -1.39; Zn 1.97 0.08 -0.09; Zn -1.18 1.61 0.06; Zn 0.24 -0.14 2.00; O -1.40 0.99 2.08; O 0.08 -2.56 -0.86; O -1.92 0.72 -1.83; O 1.97 0.90 1.78; O 0.24 3.09 0.40; O 2.66 -1.70 0.54; O -2.62 -1.60 -0.91; O 0.42 1.96 -2.50; O 2.60 0.09 -1.89; O -0.16 -1.03 -3.16; Ga 1.85 -2.91 -0.57"}, "cell's_gap_eV": {"r²SCAN": 1.34, "HSE06": 2.56, "DD-PBE0": 3.82, "HISS": 3.46, "HSE06, relaxed": 2.6}, "calculated_static_permittivity_in_the_correction": 10.8, "charges": [{"charge": "+1", "starting_structures": "42", "it_is": "N bonded to an O", "bonds": ["O–N at 1.504 Å"], "its_anions": [{"atom": "O", "its_metals_(and_how_many_O_each_has)": "Zn at 1.91 Å (4 O), Zn at 2.11 Å (5 O)", "Bader_charge_e": -0.89}, {"atom": "N", "its_metals_(and_how_many_O_each_has)": "Ga at 1.88 Å (3 O), Zn at 1.92 Å (3 O), Zn at 1.97 Å (3 O)", "Bader_charge_e": -0.9}], "from_the_chosen_site_Å": 3.15, "film's_change": {"furthest_move": "O by 1.23 Å", "move_over_0.5_Å": "6 O and 4 Zn", "bonds_broken": "1 Ga–O and 7 Zn–O", "bonds_made": "5 Zn–O"}, "atoms_within_3.5_Å_xyz": "O 0.52 0.06 0.54; N -0.52 -0.06 -0.54; Ga -0.83 1.79 -0.56; Zn 0.52 -0.74 -2.01; Zn -1.94 -1.34 -0.07; Zn 0.51 -0.79 2.25; Zn 2.21 1.16 -0.11; O 2.52 -0.68 -1.03; O 0.88 2.56 -0.76; O -1.31 2.30 1.15; O 0.51 -2.64 -1.27; Ga 2.02 -2.36 -0.29; Zn 0.43 2.49 2.08; O 1.62 -2.47 1.48; O 2.25 1.82 1.78", "its_own_atoms'_wavenumbers_cm⁻¹": [837, 712, 603, 484, 315, 226], "formation_energy_eV": {"r²SCAN": 5.44, "HSE06": 5.6, "DD-PBE0": 6.16, "HISS": 6.06, "HSE06, relaxed": 5.6}, "of_which_the_images'_correction_in_r²SCAN_eV": 0.09, "to_add_for_a_free_energy_eV": {"against": "1 bar of N₂ and 0.2 bar of O₂"}}, {"charge": "0", "starting_structures": "8, of which 1 shared their charge with a band, or had no bond to hold it", "its_anions": [{"atom": "N", "its_metals_(and_how_many_O_each_has)": "Ga at 1.94 Å (4 O), Zn at 1.95 Å (3 O), Zn at 1.99 Å (3 O), Zn at 2.08 Å (4 O)", "Bader_charge_e": -1.23, "spin": 0.61}], "atoms_with_at_least_0.1_of_the_hole's_spin": [{"atom": "N", "its_metals_(and_how_many_O_each_has)": "Ga at 1.94 Å (4 O), Zn at 1.95 Å (3 O), Zn at 1.99 Å (3 O), Zn at 2.08 Å (4 O)", "Bader_charge_e": -1.23, "spin": 0.61, "is_the_defect's_own_atom": true}, {"atom": "O", "its_metals_(and_how_many_O_each_has)": "Ga at 1.84 Å (4 O), Zn at 1.91 Å (4 O), Ga at 1.91 Å (4 O)", "Bader_charge_e": -1.27, "spin": 0.11, "from_the_first_Å": 2.56, "is_the_defect's_own_atom": false}], "from_the_chosen_site_Å": 0.08, "film's_change": {"furthest_move": "O by 0.12 Å"}, "atoms_within_3.5_Å_xyz": "N 0.00 0.00 0.00; Ga -0.92 -0.91 -1.45; Zn 1.94 0.09 -0.13; Zn 0.20 -0.08 1.97; Zn -1.28 1.63 0.06; O 0.04 -2.43 -0.79; O -1.45 1.09 2.07; O -1.98 0.84 -1.84; O 1.99 0.96 1.85; O 0.19 3.08 0.37; O 2.68 -1.66 0.49; O 0.39 1.99 -2.52; O -2.68 -1.54 -1.00; O 2.64 0.18 -1.91; O -0.23 -1.00 -3.19; Ga 1.82 -2.86 -0.60", "formation_energy_eV": {"r²SCAN": 4.7, "HSE06": 4.88, "DD-PBE0": 4.92, "HISS": 5.02, "HSE06, relaxed": 4.87}}, {"charge": "−1", "starting_structures": "21", "it_is": "a nitride ion", "its_anions": [{"atom": "N", "its_metals_(and_how_many_O_each_has)": "Ga at 1.89 Å (4 O), Zn at 1.90 Å (3 O), Zn at 1.93 Å (3 O), Zn at 1.94 Å (4 O)", "Bader_charge_e": -1.54}], "from_the_chosen_site_Å": 0.05, "film's_change": {"furthest_move": "O by 0.19 Å"}, "atoms_within_3.5_Å_xyz": "N 0.00 0.00 0.00; Ga -0.81 -0.98 -1.39; Zn 1.89 0.03 -0.20; Zn 0.23 -0.26 1.89; Zn -1.13 1.57 0.08; O -1.37 0.98 2.19; O -1.96 0.76 -1.92; O 0.11 -2.65 -1.04; O 2.06 0.89 1.92; O 0.30 3.13 0.43; O -2.61 -1.63 -1.01; O 2.71 -1.71 0.45; O 0.45 1.99 -2.54; O 2.71 0.13 -1.94; O -0.15 -0.99 -3.20", "its_own_atoms'_wavenumbers_cm⁻¹": [717, 644, 463], "highest_filled_Kohn–Sham_level,_where_it's_over_the_valence_edge_and_lies_at_the_defect,_from_the_conduction_edge_eV": {"r²SCAN": -0.74, "HSE06": -1.74, "DD-PBE0": -2.93, "HISS": -2.49, "HSE06, relaxed": -1.78}, "formation_energy_eV": {"r²SCAN": 4.05, "HSE06": 3.82, "DD-PBE0": 3.35, "HISS": 3.65, "HSE06, relaxed": 3.8}, "of_which_the_images'_correction_in_r²SCAN_eV": 0.15, "to_add_for_a_free_energy_eV": {"against": "1 bar of N₂ and 0.2 bar of O₂", "100 °C": -0.04}}], "between_the_charges'_forms_in_r²SCAN_Å": {"+1 and 0": 3.1, "+1 and −1": 3.2, "0 and −1": 0.1}, "levels_from_the_conduction_edge_eV": {"(+1/−1)": {"r²SCAN": -0.69, "HSE06": -0.89, "DD-PBE0": -1.4, "HISS": -1.21, "HSE06, relaxed": -0.9}, "(+1/0)": {"r²SCAN": -0.73, "HSE06": -0.71, "DD-PBE0": -1.23, "HISS": -1.04, "HSE06, relaxed": -0.73}, "(0/−1)": {"r²SCAN": -0.65, "HSE06": -1.06, "DD-PBE0": -1.57, "HISS": -1.38, "HSE06, relaxed": -1.07}}, "those_levels_over_the_valence_edge_eV": {"(+1/−1)": {"r²SCAN": 0.64, "HSE06": 1.67, "DD-PBE0": 2.41, "HISS": 2.25, "HSE06, relaxed": 1.7}, "(+1/0)": {"r²SCAN": 0.6, "HSE06": 1.84, "DD-PBE0": 2.58, "HISS": 2.42, "HSE06, relaxed": 1.87}, "(0/−1)": {"r²SCAN": 0.69, "HSE06": 1.49, "DD-PBE0": 2.25, "HISS": 2.08, "HSE06, relaxed": 1.52}}, "correlation_energy_U,_the_second_electron's_level_less_the_first's_eV": {"r²SCAN": 0.08, "HSE06": -0.35, "DD-PBE0": -0.33, "HISS": -0.34, "HSE06, relaxed": -0.35}, "stablest_of_these_charges_at_the_conduction_edge,_before_any_hop": {"r²SCAN": "−1", "HSE06": "−1", "DD-PBE0": "−1", "HISS": "−1", "HSE06, relaxed": "−1"}, "those_methods_agree_on_it": true, "formation_energy_of_this_site's_bare_vacancy,_before_any_settling_elsewhere,_by_charge_eV": {"+2": {"r²SCAN": 2.52, "HSE06": 2.78, "DD-PBE0": 3.86, "HISS": 3.53, "HSE06, relaxed": 2.8}, "0": {"r²SCAN": 4.28, "HSE06": 4.12, "DD-PBE0": 4.26, "HISS": 4.63, "HSE06, relaxed": 4.11}}, "energy_of_filling_it_from_½N₂,_with_electrons_at_the_conduction_edge_eV": {"from charge 0 to −1": {"r²SCAN": -0.23, "HSE06": -0.3, "DD-PBE0": -0.91, "HISS": -0.98, "HSE06, relaxed": -0.32}, "from charge +2 to −1": {"r²SCAN": 1.54, "HSE06": 1.04, "DD-PBE0": -0.5, "HISS": 0.12, "HSE06, relaxed": 1.0}}, "note_on_the_runs": "A run of rough relaxations has up to four, with the time of all and the steps of the longest.", "run_times": ["rough r²SCAN relaxations of a search, in our DFT code, 36 runs (162 atoms): 56 to 2,983 s each on 4 vCPUs (AMD EPYC, Intel Xeon).", "relaxations with a learned potential, and not DFT, 2 runs (162 atoms): 6 s each on one shared H100.", "r²SCAN relaxation and single point, in our DFT code, 5 runs (162 atoms): 194 to 512 s each on 8 vCPUs (AMD EPYC, Intel Xeon).", "single points in HSE06, DD-PBE0, HISS, with the search for lower states, in our DFT code, 4 runs (162 atoms): 40 to 106 s each on one H100.", "HSE06 relaxation and single point, in our DFT code, 4 runs (162 atoms): 22 to 51 s each on one H100.", "r²SCAN force constants by finite differences, in our DFT code, 3 runs (162 atoms): 182 to 351 s each on 8 vCPUs (AMD EPYC).", "the molecule N₂ in each method, with its modes, in our DFT code (2 atoms): 127 s on 8 vCPUs (AMD EPYC).", "the molecule O₂ in each method, in our DFT code (2 atoms): 79 s on one H200.", "single points in r²SCAN, HSE06, DD-PBE0, HISS, with the search for lower states, in our DFT code (162 atoms): 129 s on one H100.", "single points in HSE06, with the search for lower states, in our DFT code (162 atoms): 43 s on one H100."]}